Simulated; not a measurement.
{"series": "Loss of SH from Te(SH)Z as a radical, in the gas", "what_changes": "the ligand Z, which stays", "about": "These values are gathered from the members' own records, and the series may have further members that aren't given here. A pair of members is compared in the methods that have both. The methods disagree on it if two put it in opposite orders, each by more than any stated margin, and it's otherwise too close to tell if one is within that margin. Signs are counted likewise. A percentage is null where the mean size is within the margin. Agreement between methods doesn't show that they're right.", "quantities": [{"quantity": "the reaction's enthalpy at 298 K, in kJ/mol", "methods_and_checks": ["Single points, in Gaussian bases, on PBE0-D3(BJ) structures, with shared vibrational and spin–orbit terms. CCSD(T) is in a triple-zeta basis, with MP2's correction to quadruple zeta. A member may never have been made. The check that follows covers only the members that are marked as within it. On 36 measured main-group bond enthalpies (nearly all to H, halogens or alkyls, and none of them to Ga or In), ωB97M-V is off by a mean of 10 kJ/mol (3.1%), and passes the marks that were set beforehand."], "members": [{"member": "TeH(SH) (Z = H)", "note": "TeH has a degenerate ground state, whose spin–orbit lowering (about 22 kJ/mol to first order) is treated only roughly, and may be missed in part or wholly. Every method shares that error.", "ωB97M-V": 208.1, "PBE0-D3(BJ)": 216.2, "r²SCAN-D4": 208.9, "ωB97M(2)": 212.8, "CCSD(T)": 206.4}, {"member": "TeMe(SH) (Z = Me)", "note": "TeMe has a degenerate ground state, whose spin–orbit lowering (about 22 kJ/mol to first order) is treated only roughly, and may be missed in part or wholly. Every method shares that error.", "ωB97M-V": 215.6, "PBE0-D3(BJ)": 223.0, "r²SCAN-D4": 216.4, "ωB97M(2)": 220.9, "CCSD(T)": 214.5}, {"member": "TeCl(SH) (Z = Cl)", "note": "TeCl has a degenerate ground state, whose spin–orbit lowering (about 22 kJ/mol to first order) is treated only roughly, and may be missed in part or wholly. Every method shares that error.", "ωB97M-V": 215.9, "PBE0-D3(BJ)": 225.3, "r²SCAN-D4": 221.0, "ωB97M(2)": 221.3, "CCSD(T)": 215.0}, {"member": "Te(SH)2 (Z = SH, sulfanyl)", "ωB97M-V": 214.7, "PBE0-D3(BJ)": 221.0, "r²SCAN-D4": 214.1, "ωB97M(2)": 218.9, "CCSD(T)": 213.0}], "agreement": {"margin": 4.0, "all methods": {"on_each_member's_sign": {"agree": 4, "disagree": 0}, "on_each_pair's_order": {"agree": 3, "disagree": 0, "too_close_to_tell": 3}}, "PBE0-D3(BJ) against ωB97M-V": {"on_each_member's_sign": {"agree": 4, "disagree": 0}, "on_each_pair's_order": {"agree": 3, "disagree": 0, "too_close_to_tell": 3}, "mean_difference": 7.8, "mean_absolute_difference_as_percent_of_the_mean_size": 3.7, "mean_absolute_difference_in_changes_between_members_as_percent_of_their_mean_size": 41.2}, "r²SCAN-D4 against ωB97M-V": {"on_each_member's_sign": {"agree": 4, "disagree": 0}, "on_each_pair's_order": {"agree": 3, "disagree": 0, "too_close_to_tell": 3}, "mean_difference": 1.53, "mean_absolute_difference_as_percent_of_the_mean_size": 0.9, "mean_absolute_difference_in_changes_between_members_as_percent_of_their_mean_size": 70.4}, "ωB97M(2) against ωB97M-V": {"on_each_member's_sign": {"agree": 4, "disagree": 0}, "on_each_pair's_order": {"agree": 3, "disagree": 0, "too_close_to_tell": 3}, "mean_difference": 4.9, "mean_absolute_difference_as_percent_of_the_mean_size": 2.3, "mean_absolute_difference_in_changes_between_members_as_percent_of_their_mean_size": 17.3}, "CCSD(T) against ωB97M-V": {"on_each_member's_sign": {"agree": 4, "disagree": 0}, "on_each_pair's_order": {"agree": 3, "disagree": 0, "too_close_to_tell": 3}, "mean_difference": -1.35, "mean_absolute_difference_as_percent_of_the_mean_size": 0.6, "mean_absolute_difference_in_changes_between_members_as_percent_of_their_mean_size": 12.3}}}, {"quantity": "the length of the bond that breaks, in Å", "methods_and_checks": ["Relaxed in PBE0-D3(BJ), in the DFT code. On 33 measured gas-phase bond lengths, PBE0-D3(BJ) is off by a mean of 0.009 Å (0.5%), and passes the marks that were set beforehand."], "members": [{"member": "TeH(SH) (Z = H)", "PBE0-D3(BJ)": 2.378}, {"member": "TeMe(SH) (Z = Me)", "PBE0-D3(BJ)": 2.377}, {"member": "TeCl(SH) (Z = Cl)", "PBE0-D3(BJ)": 2.345}, {"member": "Te(SH)2 (Z = SH, sulfanyl)", "PBE0-D3(BJ)": 2.376}]}]}